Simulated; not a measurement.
{"formula": "Y3Pd12Cu", "space_group": "P4/mmm", "property": "magnetic ground state among collinear orders", "method": {"name": "r²SCAN", "program": "dft", "known_error": "On metals with no moment on V to Ni or in an f shell in our tests, it told rightly whether a magnet has a net moment or is an antiferromagnet in 4 of 7, gave moments to 7 of 18 that have no magnetic order, and made weak magnets' moments several times too large. Its competing phases and elements may have used any of our builds. Put on one zero, their energies agreed within 0.13 meV per atom in nine of ten, but about one magnetic run in fifty ended in another state."}, "notes": ["The moments are spins alone, and a site's is that within a sphere whose radius is about 0.4 of its atom's shortest bond.", "A label such as Pd2 counts that element's sites, in the structure's order."], "caution": "Some of these results are doubtful; see the notes after them.", "structure": {"cell": {"a": 4.072, "c": 15.874}, "sites": [["Y", "1a", 0, 0, 0], ["Y", "2g", 0, 0, 0.2594], ["Pd", "1c", 0.5, 0.5, 0], ["Pd", "1d", 0.5, 0.5, 0.5], ["Pd", "2h", 0.5, 0.5, 0.2588], ["Pd", "4i", 0, 0.5, 0.1294], ["Pd", "4i", 0, 0.5, 0.3882], ["Cu", "1b", 0, 0, 0.5]], "relaxed_in": "r²SCAN", "starting_structure": "a calculated one from the Alexandria database"}, "values": {"magnetic_order": "ferromagnetic", "kind_of_order_is_decided_in_this_method": false, "net_moment_μB_per_formula_unit": 0.31, "magnetisation_T": 0.014, "site_moments_μB": {"Pd2": 0.1, "Pd5": 0.05}, "spin_polarisation_at_fermi_level_percent": -3, "list_of_orders": [{"order": "parallel spins", "energy_meV_per_magnetic_atom": 0}, {"order": "no moments", "energy_meV_per_magnetic_atom": 2.8}]}, "ground_state": {"method": "r²SCAN", "program": "dft", "energy_above_hull_meV_per_atom": 23}, "notes_on_the_results": {"notes": ["By their coarse meshes of k-points, the list's energies can be several meV off.", "The polarisation is averaged over about 0.1 eV, and is negative since it favours the minority spin.", "The magnetic order is undecided, since the lowest states are too close to rank with confidence. One of them has no moments, and the values are for another. DFT often gives a metal weak moments that the real one lacks, so this one's may not be real.", "No state is clearly lower than this one, of those found from five collinear starts. The list's distances and energies, per magnetic atom, are from rougher runs with fewer k-points, on the structure relaxed from parallel spins. With the full k-points, and relaxed only where that promised a gain, the best other state lies 1.3 meV per magnetic atom higher. One rougher run, whose opposed spins are slight within the atomic spheres, ended level with parallel spins, and isn't counted among the other states. The atoms that count as magnetic here are 1/12 of the Pd."]}}